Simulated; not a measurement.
{"formula": "Ca4LaZn5", "space_group": "P4/mmm", "property": "Bader charges", "method": {"name": "r²SCAN, with Bader's analysis of the density", "program": "our DFT code", "known_error": "In our tests on over 100 crystals, our DFT code's and VASP's mean charges of an element differed by 0.01 e in the median, and by about 0.3 e at most, in perchlorates, where our DFT code's match a calculation with all the electrons."}, "notes": ["Sites are numbered by element in the order of the structure's list, and are given only where an element's atoms differ by 0.05 e or more.", "A Bader charge is not an oxidation state: in a salt it's usually smaller, and in an alloy it also counts how the atoms share the space.", "Our own script averages the atoms' charges, and gives any maximum of the density on a bond between two like atoms of a non-metal or metalloid to those atoms.", "Electrons between the atoms, as in an electride, count as an atom's unless the density has a maximum there."], "caution": "The crystal's structure or ground state is in some doubt; see the notes after the results.", "values": {"mean_charges_e": {"Ca": 1.29, "La": 1.11, "Zn": -1.26}, "charges_of_unlike_sites_e": {"Zn1": -1.28, "Zn2": -1.2, "Zn3": -1.3}, "mean_basin_volumes_Å3": {"Ca": 15.5, "La": 25.6, "Zn": 32.2}}, "structure": {"cell": {"a": 3.674, "c": 18.423}, "sites": [["Ca", "2g", 0, 0, 0.2038], ["Ca", "2g", 0, 0, 0.4008], ["La", "1a", 0, 0, 0], ["Zn", "1d", 0.5, 0.5, 0.5], ["Zn", "2h", 0.5, 0.5, 0.1048], ["Zn", "2h", 0.5, 0.5, 0.3034]], "relaxed_in": "r²SCAN", "starting_structure": "a calculated one from the Alexandria database"}, "ground_state": {"method": "r²SCAN", "program": "our DFT code", "energy_above_hull_meV_per_atom": 30, "magnetic_order": "ferromagnetic", "kind_of_order_is_decided_in_this_method": false}, "notes_on_the_results": {"notes": ["The remaining notes are on the crystal's structure and ground state.", "The magnetic order is undecided, since a rougher run with opposed spins, which are slight within the atomic spheres, ended near or below parallel spins and wasn't followed up. DFT often gives a metal weak moments that the real one lacks, so this one's may not be real."]}, "run_times": {"this_property": ["Our DFT code, r²SCAN single point with Bader charges (10 atoms, 392 k-points, spin-polarised): 29 s on 16 vCPUs (AMD EPYC)."]}}